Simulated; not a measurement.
{"formula": "LaPt2B", "space_group": "P6_222", "property": "barrier to an atom's migration", "of": {"atom": "Pt", "mechanism": "interstitial", "path": "the easiest"}, "method": {"name": "a search for hops in the learned potential PET-MAD, which gave no path to be calculated in r²SCAN", "program": "UPET 0.3.1 and ASE 3.30", "known_error": "For self-interstitials in our tests, plain r²SCAN was within 0.06 eV of the measured barrier in four pure metals, and 0.8 eV above it in platinum."}, "notes": ["The search ran in the learned potential PET-MAD, in a supercell of 72 atoms that repeats every 9.6 Å, with the crystal's lattice held. The interstitial and its saddles were then relaxed again in a cell of 288 atoms (18.6 Å), whose energies are given.", "Within one search, any second potential only recalculates the energies, with no atom moved, and its figures aren't given here.", "The values leave out spin–orbit coupling."], "structure": {"cell": {"a": 5.553, "c": 7.978}, "sites": [["La", "3c", 0.5, 0, 0], ["Pt", "6i", 0.1544, 0.3088, 0], ["B", "3d", 0.5, 0, 0.5]], "relaxed_in": "r²SCAN", "starting_structure": "a measured one from the Crystallography Open Database"}, "values": {"barrier_eV": null}, "ground_state": {"method": "r²SCAN", "program": "dft", "energy_above_hull_meV_per_atom": 0, "magnetic_order": "none"}, "notes_on_the_results": {"notes": ["No barrier is given, since in the learned potential PET-MAD the extra Pt takes a site of B and pushes that atom out, which would then move on in its place.", "The interstitial can rest in several forms. The lowest turned up only along one of the paths, and is at (0.00, 0.50, 0.17), with 1 B at 2.24 Å and 4 Pt at 2.61 to 2.67 Å (1 atom of B has moved 2.4 Å). Form A, which is 0.99 eV higher, is at (0.00, 0.00, 0.17), with 4 Pt at 2.52 Å, 2 B at 2.92 Å and 4 La at 3.04 Å. Form B, which is 1.41 eV higher, is at (0.00, 0.50, 0.12), with 1 B at 1.92 Å and 4 Pt at 2.53 to 2.91 Å (1 atom of B has moved 1.5 Å). Form C, which is 1.64 eV higher, is a pair of Pt atoms 2.45 Å apart that share one Pt site.", "Energies are counted from the interstitial's lowest form. The interstitial's lowest hops are one from form A to form C, in which 2 atoms move together, by 1.33 and 0.82 Å, with its saddle at 1.64 eV; one from form C to form C, in which 2 atoms move together, by 1.45 and 1.33 Å, at 1.67 eV; one from form B to form B, in which 2 atoms move together, by 2.41 and 2.40 Å, at 1.86 eV; one from form A to form B, in which 2 atoms move together, by 1.99 and 1.90 Å, at 1.89 eV. Of 22 candidate hops, 12 were followed to a saddle, and 8 of those proved to be several hops in a row. The search dropped 5 of the 22 beforehand, for lying over about 5 eV halfway or for sliding to another resting place.", "As the potential relaxes them, without DFT, the hops that it followed to a saddle cross the crystal along c at 1.64 eV, which fails a check and may be far off. That figure doesn't count as a value. Every barrier, place, length and energy here, but the perfect crystal's, comes from structures that the learned potential relaxed and DFT didn't."]}, "run_times": {"this_property": ["The learned potential PET-MAD, relaxations and nudged elastic bands for an interstitial's hops, then single points of the smaller cell in PET-OMat (73 atoms, at least 12 paths, minima and saddles relaxed again with 289 atoms): 4.6 h on 16 vCPUs (AMD EPYC)."]}}